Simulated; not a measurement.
{"formula": "La3Mn2Si2N3", "space_group": "I4/mmm", "property": "relaxed structure and formation energy", "method": {"name": "r²SCAN", "program": "dft", "known_error": "On magnetic metals in our tests, it missed measured formation enthalpies by 0.08 eV per atom and volumes by 2% on average. Its competing phases and elements may have used any of our builds. Put on one zero, their energies agreed within 0.13 meV per atom in nine of ten, but about one magnetic run in fifty ended in another state."}, "notes": ["A learned potential took the relaxation's first steps, and DFT finished it. No distortion of lower symmetry was looked for, except any that an order of spins or orbitals brings, so the crystal may be unstable against one.", "The hull is built from a list of measured and predicted phases of these elements, in the same method. Most of those were relaxed by a learned potential and then loosely by DFT, which in a few left the potential's cell as it was.", "In our tests the cohesive energies of 22 transition metals missed by 0.4 eV per atom on average, and a compound carries its elements' errors in proportion.", "The states at the Fermi level are averaged over about 0.1 eV.", "A label such as La1 counts that element's sites, in the structure's order.", "Our list of phases has no other structure of this formula, so none was compared.", "r²SCAN can give a metal moments that are too large, or that the real one lacks, and can choose the wrong order."], "caution": "Some of these results are doubtful; see the notes after them.", "structure": {"cell": {"a": 3.826, "c": 22.809}, "sites": [["La", "2a", 0, 0, 0], ["La", "4e", 0, 0, 0.3844], ["Mn", "4d", 0, 0.5, 0.25], ["Si", "4e", 0, 0, 0.1857], ["N", "2b", 0, 0, 0.5], ["N", "4e", 0, 0, 0.1084]], "relaxed_in": "r²SCAN", "before_relaxation": {"source": "a guess, made by putting other elements into another crystal's structure, and relaxing or resizing it with learned potentials", "space_group": "I4/mmm", "cell": {"a": 3.79, "c": 22.769}, "sites": [["La", "2a", 0, 0, 0], ["La", "4e", 0, 0, 0.3828], ["Mn", "4d", 0, 0.5, 0.25], ["Si", "4e", 0, 0, 0.1871], ["N", "2b", 0, 0, 0.5], ["N", "4e", 0, 0, 0.1094]]}}, "values": {"formation_energy_eV_per_atom": -1.13, "energy_above_hull_meV_per_atom": 18, "cohesive_energy_eV_per_atom": 5.33, "band_gap_eV": 0.0, "states_at_fermi_level_per_eV_per_atom": 0.18, "unenhanced_sommerfeld_coefficient_mJ_per_K2_per_mol_of_atoms": 0.41, "density_g_per_cm3": 6.22, "volume_Å3_per_atom": 16.69, "magnetic_order": "antiferromagnetic", "kind_of_order_is_decided_in_this_method": true, "net_moment_μB_per_formula_unit": 0.0, "dimensions_of_bonding": 3, "is_polar": false, "nearest_neighbours_Å": {"Si–N": 1.76, "Mn–Si": 2.41, "La–N": 2.47}, "neighbours": {"La1": "6 N (2 at 2.47 and 4 at 2.71 Å) and 12 La (8 at 3.78 and 4 at 3.83 Å) [LaN₆ octahedron]", "La2": "5 N (1 at 2.64 and 4 at 2.71 Å), 4 Si at 3.14 Å, 4 Mn at 3.61 Å and 8 La (4 at 3.78 and 4 at 3.83 Å)", "Mn": "4 Si at 2.41 Å and 4 Mn at 2.71 Å", "Si": "1 N at 1.76 Å, 4 Mn at 2.41 Å and 4 La at 3.14 Å", "N1": "6 La (2 at 2.64 and 4 at 2.71 Å) [NLa₆ octahedron]", "N2": "1 Si at 1.76 Å and 5 La (1 at 2.47 and 4 at 2.71 Å) [NSiLa₅ octahedron, angles 87 to 93°]"}, "shortest_distances_of_other_pairs_Å": {"Si–Si": 3.83}, "lowest_mixture_of_other_formulas": [{"formula": "LaMn2Si2", "space_group": "I4/mmm", "share_of_atoms": 0.286, "formation_energy_eV_per_atom": -0.631, "structure_is_from": "the Materials Project"}, {"formula": "LaN", "space_group": "I4mm", "share_of_atoms": 0.257, "formation_energy_eV_per_atom": -1.531, "structure_is_from": "our own calculations"}, {"formula": "La5Si3N9", "space_group": "Cmce", "share_of_atoms": 0.243, "formation_energy_eV_per_atom": -1.586, "structure_is_from": "the Materials Project"}, {"formula": "LaMn2SiN", "space_group": "Cmcm", "share_of_atoms": 0.214, "formation_energy_eV_per_atom": -0.881, "structure_is_from": "our own calculations"}], "energy_above_that_mixture_meV_per_atom": 18}, "notes_on_the_results": {"notes": ["Through its 6 N, La1 shares edges with 12 La, and corners with 4 La (La–N–La 180°). Through its 5 N, La2 shares edges with 8 La, and corners with 5 La (La–N–La 173 to 180°). That count leaves out Mn and Si.", "The formation energy is relative to double hcp La, antiferromagnetic δ-Mn (lower in r²SCAN than its usual form), diamond Si and N₂ molecules.", "The LaN in the mixture lies 12 meV per atom below a measured form, which is in space group Fm-3m (COD 1537959).", "The relaxed crystal is itself among the listed phases, one built by analogy with a form of La₃Fe₂Si₂N₃.", "In its magnetic order, a distortion strains the crystal by up to 1.4% and shifts atoms by up to 0.09 Å, which is averaged out in the structure that is given.", "It has no gap, as the valence and conduction bands overlap, by at least 0.35 eV.", "Its bands, in r²SCAN, touch or overlap only slightly, and that functional can close a real gap."]}, "run_times": {"relaxation_and_ground_state": ["The learned potential PET-OMat, first guess at the structure, which DFT may not use (10 atoms): 8 s on 4 vCPUs (Intel Xeon).", "r²SCAN single point, 8 runs (10 atoms): from 8 s (288 k-points, light settings) to 46 s (392 k-points, spin-polarised, light settings) on 4 vCPUs (AMD EPYC), summing to 3.2 min.", "r²SCAN single point, 14 runs (spin-polarised): from 11 s (10 atoms, 576 k-points, light settings) to 46 s (20 atoms, 196 k-points, light settings) on 16 vCPUs (AMD EPYC), summing to 5.3 min.", "r²SCAN relaxation, 3 runs (spin-polarised): from 23 s (10 atoms, 256 k-points, 7 steps) to 39 s (20 atoms, 144 k-points, 7 steps) on 16 vCPUs (AMD EPYC), summing to 91 s.", "r²SCAN single point with band energies, 3 runs (20 atoms, 400 k-points, spin-polarised): from 42 s (bands at 27 k-points) to 95 s (bands at 240 k-points) on 16 vCPUs (AMD EPYC), summing to 3.1 min.", "Together these used 2.9 vCPU-hours."]}}